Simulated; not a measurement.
{"material": "amorphous AlBN₂ on InGaAs₂", "family": "amorphous insulators on silicon, germanium and other cubic channels", "design": {"channel": "InGaAs2", "host": "B", "guest": "Al", "share": 0.5, "nitrogen": 1}, "what": "one periodic stack of amorphous AlBN₂ and InGaAs₂(001), with two interfaces", "formula": "Al53Ga24In24As40B53N114", "method": "A stack is periodic, with two abrupt interfaces on InGaAs₂(001), and has no native oxide, interlayer, hydrogen or fixed charge. Both of the channel's faces end in Ga and In. The insulator has just enough extra anions to take the electrons of the faces' cut bonds. The channel is an unstrained, ordered cell of eight atoms, and not a random alloy. The insulator was melted and quenched between the faces by the learned potential PET-MAD, with every mass set to 25 u, under restraints that keep the channel whole, its back bonds free of anions, the anions apart and the film unpolarised. Then r²SCAN relaxed it for up to about eight steps at one k-point, with the channel's inner planes held, and lined up the two sides by the potentials at their atoms. The insulator's edges are medians over 6 cells of the glass alone, which PET-MAD quenched and r²SCAN relaxed. They are from PBE0 with 1/ε∞ of exact exchange, in one snapshot of PET-MAD's zero-point and 300 K vibrations. The channel's edges are HSE06's at r²SCAN's lattice, with the valence edge raised as spin–orbit coupling raises r²SCAN's. The code is our DFT code, but for the channel's lattice and spin–orbit shift and the glass's ε∞, which are VASP's.", "check_against_measurements": {"summary": "This method failed its check, against internal photoemission from one group on 12 channels and photoemission from seven groups on silicon. Between channels, a change in the insulator's conduction edge over the channel's valence edge was 0.68 eV off (root mean square), where 0.5 was allowed and predicting no change gives 0.70. A change of insulator was 0.69 eV off for electrons, against 0.64, and 0.87 for holes, against 0.92. Without silica, both were about twice as far off as predicting no change. Against internal photoemission, the conduction edges of insulators other than silica lay 0.5 eV too low on silicon, on average, and 0.5 eV too high on germanium. Barriers for holes were 0.7 eV too high on average, and Al₂O₃'s and HfO₂'s on silicon 0.9 to 2.3 eV too high. Nine of the alloy channels weren't compared, SiGe among them. The channel's gap, which the barrier for electrons subtracts, is unchecked, as are the density, the permittivity and the bonds.", "properties": {}}, "caveats": ["The potential feels no long-range field, and it sets where the ions near the interface end up, and so the interface's dipole. Melting eight pairs again in r²SCAN moved their mean barriers by up to 0.7 eV, and the standard errors leave that out.", "A stack has a gap if r²SCAN gives it over 0.3 eV at its one k-point. The others are averaged in, and the mean is unsound if they are the majority.", "By our own rule, a cell is partly crystallised if its cations' strongest Bragg peak is over half a perfect crystal's. Glassy ones have 0.15 to 0.4 of it, and some lie between.", "The hybrid's gaps of these glasses can miss those of real films by about 2 eV either way. Silica's is 9.9 eV against a measured 8.9 (Afanas'ev and Stesmans, 2000)."], "this_stack": {"electron_barrier_ev": 3.115, "hole_barrier_ev": 1.017, "r2scan_gap_at_one_k_point_ev": 1.164}, "mean_of_all_stacks": {"electron_barrier_ev": null, "hole_barrier_ev": null, "percent_with_a_gap": 40.0}, "partly_crystallised": false, "strongest_bragg_peak_of_the_cations": 0.131, "mean_atom_of_the_channel_faces": {"bonds_to_insulator_anions": 2.062, "bonds_to_insulator_cations": 0.312, "bonds_along_the_face": 0.0, "share_with_under_four_bonds": 0.25}, "largest_force_left_ev_angstrom": 0.143, "quench_ps": 13.8, "structure_from_learned_potential": {"lattice_angstrom": [[11.782, 0.0, 0.0], [0.0, 11.782, 0.0], [0.0, 0.0, 34.538]], "sites_fractional": [["Ga", 0.9983, 0.0441, 0.4197], ["In", 0.2361, 0.2453, 0.4386], ["Ga", 0.9719, 0.4802, 0.4134], ["In", 0.1623, 0.7794, 0.456], ["Ga", 0.5331, 0.9922, 0.4281], ["In", 0.7543, 0.2814, 0.4378], ["Ga", 0.5232, 0.5065, 0.4096], ["In", 0.7782, 0.8307, 0.4345], ["As", 0.1257, 0.3727, 0.3852], ["As", 0.3909, 0.128, 0.3931], ["As", 0.1109, 0.8816, 0.3886], ["As", 0.379, 0.6409, 0.3898], ["As", 0.6218, 0.3545, 0.3786], ["As", 0.8701, 0.1544, 0.3821], ["As", 0.6213, 0.8657, 0.3811], ["As", 0.8728, 0.6379, 0.3846], ["Ga", 0.0017, 0.2521, 0.3399], ["In", 0.2571, 0.0009, 0.345], ["Ga", 0.0022, 0.7558, 0.3416], ["In", 0.2615, 0.5106, 0.3427], ["Ga", 0.4951, 0.2422, 0.3402], ["In", 0.7532, 0.0057, 0.3409], ["Ga", 0.494, 0.7399, 0.3406], ["In", 0.7487, 0.4985, 0.3397], ["As", 0.1151, 0.125, 0.2985], ["As", 0.385, 0.375, 0.2985], ["As", 0.1151, 0.625, 0.2985], ["As", 0.385, 0.875, 0.2985], ["As", 0.6151, 0.125, 0.2985], ["As", 0.885, 0.375, 0.2985], ["As", 0.6151, 0.625, 0.2985], ["As", 0.885, 0.875, 0.2985], ["Ga", 0.0, 0.0, 0.2558], ["In", 0.25, 0.25, 0.2558], ["Ga", 0.0, 0.5, 0.2558], ["In", 0.25, 0.75, 0.2558], ["Ga", 0.5, 0.0, 0.2558], ["In", 0.75, 0.25, 0.2558], ["Ga", 0.5, 0.5, 0.2558], ["In", 0.75, 0.75, 0.2558], ["As", 0.1151, 0.375, 0.2132], ["As", 0.385, 0.125, 0.2132], ["As", 0.1151, 0.875, 0.2132], ["As", 0.385, 0.625, 0.2132], ["As", 0.6151, 0.375, 0.2132], ["As", 0.885, 0.125, 0.2132], ["As", 0.6151, 0.875, 0.2132], ["As", 0.885, 0.625, 0.2132], ["Ga", 0.0, 0.25, 0.1706], ["In", 0.25, 0.0, 0.1706], ["Ga", 0.0, 0.75, 0.1706], ["In", 0.25, 0.5, 0.1706], ["Ga", 0.5, 0.25, 0.1706], ["In", 0.75, 0.0, 0.1706], ["Ga", 0.5, 0.75, 0.1706], ["In", 0.75, 0.5, 0.1706], ["As", 0.1151, 0.125, 0.1279], ["As", 0.385, 0.375, 0.1279], ["As", 0.1151, 0.625, 0.1279], ["As", 0.385, 0.875, 0.1279], ["As", 0.6151, 0.125, 0.1279], ["As", 0.885, 0.375, 0.1279], ["As", 0.6151, 0.625, 0.1279], ["As", 0.885, 0.875, 0.1279], ["Ga", 0.9973, 0.006, 0.0848], ["In", 0.2499, 0.2463, 0.0838], ["Ga", 0.0059, 0.4955, 0.0859], ["In", 0.2528, 0.7468, 0.0829], ["Ga", 0.5031, 0.9942, 0.0865], ["In", 0.752, 0.2488, 0.0851], ["Ga", 0.499, 0.5035, 0.0847], ["In", 0.7395, 0.76, 0.0854], ["As", 0.1282, 0.3829, 0.0394], ["As", 0.394, 0.1186, 0.0454], ["As", 0.1214, 0.8926, 0.0416], ["As", 0.3761, 0.603, 0.0389], ["As", 0.6188, 0.3818, 0.041], ["As", 0.8903, 0.1382, 0.0397], ["As", 0.5982, 0.8662, 0.0382], ["As", 0.8846, 0.6314, 0.0485], ["Ga", 0.9962, 0.3002, 0.9932], ["In", 0.2992, 0.9728, 0.9976], ["Ga", 0.0398, 0.7222, 0.015], ["In", 0.2706, 0.4679, 0.9827], ["Ga", 0.5023, 0.251, 0.0018], ["In", 0.7252, 0.0232, 0.0081], ["Ga", 0.4524, 0.741, 0.9928], ["In", 0.7846, 0.484, 0.0051], ["N", 0.3697, 0.2203, 0.8247], ["N", 0.0268, 0.0921, 0.7613], ["B", 0.8828, 0.3179, 0.5549], ["N", 0.1449, 0.7943, 0.9062], ["Al", 0.4478, 0.7748, 0.4942], ["Al", 0.0263, 0.541, 0.9475], ["N", 0.3062, 0.6639, 0.81], ["Al", 0.0605, 0.9178, 0.5443], ["N", 0.3329, 0.8807, 0.746], ["B", 0.7458, 0.5149, 0.6956], ["N", 0.0941, 0.1007, 0.618], ["N", 0.4844, 0.9215, 0.4807], ["B", 0.2863, 0.4233, 0.5108], ["N", 0.269, 0.0977, 0.4907], ["N", 0.6377, 0.0313, 0.7537], ["N", 0.6966, 0.0236, 0.633], ["N", 0.8971, 0.9722, 0.6393], ["B", 0.1973, 0.3488, 0.8366], ["Al", 0.4038, 0.8697, 0.5956], ["B", 0.1064, 0.1397, 0.6575], ["N", 0.835, 0.1879, 0.4845], ["B", 0.6077, 0.9323, 0.4917], ["B", 0.2795, 0.6219, 0.4889], ["N", 0.3441, 0.5663, 0.6365], ["Al", 0.3757, 0.2735, 0.8741], ["Al", 0.8833, 0.3428, 0.9252], ["Al", 0.7538, 0.37, 0.7623], ["N", 0.0837, 0.1422, 0.4592], ["N", 0.3175, 0.732, 0.4776], ["N", 0.1658, 0.4336, 0.5236], ["B", 0.7403, 0.9265, 0.5504], ["Al", 0.4245, 0.6688, 0.9074], ["N", 0.8, 0.6855, 0.6244], ["N", 0.2636, 0.2132, 0.9122], ["N", 0.6316, 0.3001, 0.4843], ["Al", 0.6402, 0.2873, 0.8946], ["N", 0.7388, 0.7768, 0.9451], ["Al", 0.9464, 0.3431, 0.7355], ["B", 0.0163, 0.1881, 0.8486], ["B", 0.3112, 0.0206, 0.7416], ["Al", 0.828, 0.1083, 0.8425], ["Al", 0.9218, 0.1115, 0.9244], ["B", 0.8034, 0.8764, 0.8434], ["Al", 0.3623, 0.0628, 0.83], ["B", 0.4476, 0.0782, 0.5646], ["N", 0.5369, 0.097, 0.5922], ["Al", 0.7223, 0.9265, 0.7235], ["N", 0.9119, 0.9515, 0.4556], ["Al", 0.6187, 0.9605, 0.7998], ["N", 0.0027, 0.4125, 0.7783], ["Al", 0.148, 0.0133, 0.7867], ["Al", 0.1294, 0.3774, 0.6815], ["B", 0.3281, 0.1931, 0.5093], ["N", 0.9812, 0.5648, 0.5195], ["Al", 0.4559, 0.9173, 0.8778], ["N", 0.5059, 0.2023, 0.8962], ["Al", 0.5911, 0.5608, 0.852], ["B", 0.0695, 0.0552, 0.7244], ["Al", 0.5893, 0.089, 0.8656], ["N", 0.5501, 0.7119, 0.6568], ["N", 0.5324, 0.6884, 0.9458], ["Al", 0.4861, 0.3437, 0.7451], ["B", 0.3763, 0.6919, 0.8429], ["N", 0.4295, 0.1565, 0.5306], ["Al", 0.5045, 0.2935, 0.5205], ["N", 0.8613, 0.4428, 0.4516], ["N", 0.3515, 0.5308, 0.505], ["N", 0.798, 0.6796, 0.5536], ["N", 0.1584, 0.7687, 0.7303], ["B", 0.792, 0.9523, 0.6204], ["B", 0.5488, 0.8366, 0.6607], ["B", 0.3341, 0.1971, 0.7865], ["N", 0.1134, 0.6418, 0.9779], ["B", 0.818, 0.796, 0.7774], ["Al", 0.1196, 0.2873, 0.9101], ["N", 0.6372, 0.5587, 0.6922], ["B", 0.9941, 0.9084, 0.4836], ["N", 0.7754, 0.6935, 0.4759], ["N", 0.6201, 0.2907, 0.7663], ["N", 0.5692, 0.8873, 0.6989], ["N", 0.5597, 0.8205, 0.7815], ["Al", 0.6752, 0.6068, 0.6412], ["N", 0.2886, 0.41, 0.8602], ["B", 0.2555, 0.3615, 0.7582], ["N", 0.814, 0.7708, 0.8167], ["B", 0.7089, 0.0794, 0.6695], ["N", 0.9057, 0.3984, 0.8772], ["N", 0.162, 0.4501, 0.6329], ["N", 0.6231, 0.4136, 0.8639], ["N", 0.1618, 0.656, 0.6131], ["Al", 0.0477, 0.9502, 0.6308], ["Al", 0.2435, 0.4953, 0.9013], ["N", 0.5822, 0.5172, 0.6076], ["Al", 0.3824, 0.0063, 0.5098], ["N", 0.1384, 0.2543, 0.57], ["B", 0.3001, 0.0908, 0.9111], ["N", 0.8006, 0.0516, 0.6964], ["N", 0.1354, 0.4328, 0.9304], ["B", 0.1014, 0.5384, 0.5092], ["N", 0.622, 0.1505, 0.6888], ["B", 0.9061, 0.036, 0.6745], ["B", 0.3306, 0.2169, 0.9499], ["Al", 0.6752, 0.7153, 0.5199], ["Al", 0.4877, 0.3939, 0.6359], ["B", 0.9386, 0.1689, 0.7749], ["B", 0.5532, 0.6429, 0.6934], ["Al", 0.9325, 0.3626, 0.8243], ["Al", 0.9837, 0.1855, 0.5003], ["N", 0.9613, 0.1091, 0.8746], ["N", 0.3379, 0.2735, 0.7521], ["N", 0.3813, 0.0742, 0.7118], ["N", 0.3103, 0.0093, 0.8802], ["N", 0.5208, 0.9065, 0.6272], ["N", 0.1756, 0.8886, 0.817], ["N", 0.9858, 0.3248, 0.527], ["Al", 0.6587, 0.314, 0.8212], ["N", 0.7865, 0.0569, 0.9451], ["B", 0.8817, 0.1036, 0.5569], ["N", 0.6679, 0.9927, 0.4619], ["N", 0.8119, 0.4237, 0.5509], ["B", 0.0803, 0.1483, 0.5801], ["N", 0.9139, 0.4388, 0.9675], ["B", 0.1158, 0.7717, 0.6172], ["Al", 0.827, 0.7192, 0.9031], ["N", 0.1762, 0.9897, 0.7293], ["Al", 0.7111, 0.1611, 0.7382], ["Al", 0.2231, 0.7239, 0.9504], ["N", 0.4457, 0.5977, 0.8577], ["N", 0.7765, 0.8725, 0.5868], ["Al", 0.3414, 0.5081, 0.8163], ["Al", 0.7809, 0.4686, 0.8602], ["N", 0.0271, 0.0758, 0.6848], ["N", 0.9753, 0.5615, 0.612], ["N", 0.6126, 0.2745, 0.561], ["Al", 0.7275, 0.9237, 0.9196], ["N", 0.4412, 0.4816, 0.7709], ["N", 0.8241, 0.8631, 0.883], ["N", 0.4731, 0.3151, 0.6894], ["N", 0.3824, 0.9756, 0.5604], ["N", 0.746, 0.2693, 0.9335], ["N", 0.2118, 0.4029, 0.797], ["B", 0.4734, 0.5541, 0.5144], ["B", 0.7943, 0.751, 0.5891], ["N", 0.6103, 0.1455, 0.9745], ["Al", 0.2261, 0.8695, 0.8678], ["B", 0.2887, 0.4631, 0.6283], ["N", 0.9399, 0.2006, 0.815], ["B", 0.22, 0.8771, 0.7294], ["Al", 0.2361, 0.7801, 0.7849], ["Al", 0.7251, 0.2139, 0.5275], ["B", 0.1198, 0.7787, 0.6938], ["N", 0.5285, 0.6635, 0.5155], ["Al", 0.4705, 0.6328, 0.6163], ["Al", 0.8974, 0.5554, 0.567], ["N", 0.2947, 0.0796, 0.7813], ["Al", 0.8974, 0.7005, 0.5109], ["N", 0.785, 0.4092, 0.8104], ["B", 0.5612, 0.2428, 0.6702], ["N", 0.5462, 0.454, 0.5212], ["N", 0.7567, 0.9771, 0.8261], ["N", 0.5025, 0.9986, 0.8334], ["Al", 0.6456, 0.4305, 0.566], ["N", 0.333, 0.3123, 0.4984], ["Al", 0.4736, 0.8152, 0.7373], ["B", 0.6374, 0.7297, 0.9464], ["N", 0.3495, 0.3663, 0.6143], ["B", 0.883, 0.4292, 0.684], ["N", 0.6517, 0.6299, 0.8066], ["N", 0.8272, 0.5167, 0.6617], ["Al", 0.5284, 0.0398, 0.7139], ["N", 0.7878, 0.0362, 0.5387], ["N", 0.6181, 0.5025, 0.4527], ["N", 0.9672, 0.6563, 0.9131], ["B", 0.6044, 0.4206, 0.484], ["N", 0.5774, 0.9741, 0.9076], ["B", 0.5794, 0.0089, 0.6178], ["N", 0.1089, 0.2753, 0.8538], ["N", 0.5841, 0.2725, 0.6313], ["N", 0.9691, 0.8306, 0.5129], ["N", 0.158, 0.6071, 0.4819], ["N", 0.8504, 0.2289, 0.752], ["B", 0.4546, 0.5736, 0.7495], ["B", 0.7471, 0.6746, 0.8301], ["B", 0.8774, 0.5954, 0.6343], ["N", 0.3726, 0.7871, 0.8706], ["Al", 0.8019, 0.0373, 0.4836], ["N", 0.9795, 0.3636, 0.6849], ["N", 0.1142, 0.9494, 0.49], ["B", 0.6016, 0.7229, 0.7923], ["Al", 0.9031, 0.4382, 0.5027], ["B", 0.0507, 0.7318, 0.9077], ["N", 0.0967, 0.8597, 0.5901], ["N", 0.7443, 0.6231, 0.8684], ["N", 0.3628, 0.7282, 0.5949], ["Al", 0.2146, 0.2945, 0.6151], ["N", 0.0013, 0.2319, 0.9426], ["N", 0.3569, 0.0894, 0.9497], ["N", 0.1778, 0.4121, 0.7317], ["N", 0.8427, 0.2138, 0.5677], ["B", 0.1032, 0.339, 0.5418], ["N", 0.006, 0.0816, 0.5504], ["Al", 0.512, 0.0919, 0.9368], ["B", 0.1563, 0.061, 0.4799], ["N", 0.3732, 0.3066, 0.9721], ["N", 0.8157, 0.8196, 0.7411], ["B", 0.1156, 0.4243, 0.7694], ["B", 0.5847, 0.2136, 0.5958], ["Al", 0.7574, 0.5644, 0.4479], ["B", 0.7157, 0.1648, 0.9513], ["N", 0.3069, 0.5998, 0.931], ["N", 0.194, 0.2295, 0.6671], ["N", 0.4728, 0.6608, 0.7248], ["N", 0.3319, 0.8204, 0.9699], ["B", 0.0969, 0.5541, 0.6203], ["N", 0.8046, 0.4335, 0.7187], ["N", 0.6974, 0.1928, 0.8521], ["N", 0.6589, 0.8737, 0.5243], ["Al", 0.337, 0.2164, 0.6988], ["B", 0.2847, 0.6557, 0.6154], ["N", 0.0964, 0.8128, 0.6577]]}, "structure_after_r2scan": {"lattice_angstrom": [[11.782, 0.0, 0.0], [0.0, 11.782, 0.0], [0.0, 0.0, 34.538]], "sites_fractional": [["Ga", 0.9991, 0.0469, 0.4197], ["In", 0.2389, 0.2499, 0.4392], ["Ga", 0.9752, 0.4832, 0.4141], ["In", 0.1628, 0.7818, 0.4563], ["Ga", 0.5316, 0.9941, 0.4285], ["In", 0.7562, 0.2841, 0.4378], ["Ga", 0.5196, 0.5092, 0.4109], ["In", 0.7768, 0.8329, 0.4352], ["As", 0.1263, 0.3733, 0.3853], ["As", 0.3921, 0.1305, 0.3933], ["As", 0.1084, 0.8827, 0.3887], ["As", 0.3789, 0.6467, 0.3907], ["As", 0.6178, 0.3564, 0.3796], ["As", 0.8711, 0.1572, 0.3819], ["As", 0.6213, 0.8666, 0.3814], ["As", 0.8752, 0.6388, 0.384], ["Ga", 0.0033, 0.2538, 0.3396], ["In", 0.2574, 0.0015, 0.3459], ["Ga", 0.003, 0.7569, 0.3412], ["In", 0.2628, 0.5131, 0.3435], ["Ga", 0.4947, 0.2425, 0.3399], ["In", 0.7536, 0.0063, 0.3415], ["Ga", 0.4947, 0.7405, 0.3407], ["In", 0.7481, 0.4982, 0.3403], ["As", 0.1151, 0.125, 0.2985], ["As", 0.385, 0.375, 0.2985], ["As", 0.1151, 0.625, 0.2985], ["As", 0.385, 0.875, 0.2985], ["As", 0.6151, 0.125, 0.2985], ["As", 0.885, 0.375, 0.2985], ["As", 0.6151, 0.625, 0.2985], ["As", 0.885, 0.875, 0.2985], ["Ga", 0.0, 0.0, 0.2558], ["In", 0.25, 0.25, 0.2558], ["Ga", 0.0, 0.5, 0.2558], ["In", 0.25, 0.75, 0.2558], ["Ga", 0.5, 0.0, 0.2558], ["In", 0.75, 0.25, 0.2558], ["Ga", 0.5, 0.5, 0.2558], ["In", 0.75, 0.75, 0.2558], ["As", 0.1151, 0.375, 0.2132], ["As", 0.385, 0.125, 0.2132], ["As", 0.1151, 0.875, 0.2132], ["As", 0.385, 0.625, 0.2132], ["As", 0.6151, 0.375, 0.2132], ["As", 0.885, 0.125, 0.2132], ["As", 0.6151, 0.875, 0.2132], ["As", 0.885, 0.625, 0.2132], ["Ga", 0.0, 0.25, 0.1706], ["In", 0.25, 0.0, 0.1706], ["Ga", 0.0, 0.75, 0.1706], ["In", 0.25, 0.5, 0.1706], ["Ga", 0.5, 0.25, 0.1706], ["In", 0.75, 0.0, 0.1706], ["Ga", 0.5, 0.75, 0.1706], ["In", 0.75, 0.5, 0.1706], ["As", 0.1151, 0.125, 0.1279], ["As", 0.385, 0.375, 0.1279], ["As", 0.1151, 0.625, 0.1279], ["As", 0.385, 0.875, 0.1279], ["As", 0.6151, 0.125, 0.1279], ["As", 0.885, 0.375, 0.1279], ["As", 0.6151, 0.625, 0.1279], ["As", 0.885, 0.875, 0.1279], ["Ga", 0.9962, 0.0059, 0.0845], ["In", 0.2481, 0.2483, 0.0837], ["Ga", 0.0042, 0.496, 0.0855], ["In", 0.252, 0.7475, 0.0826], ["Ga", 0.5035, 0.9939, 0.086], ["In", 0.7509, 0.2496, 0.0845], ["Ga", 0.4988, 0.5029, 0.0847], ["In", 0.7399, 0.7592, 0.0851], ["As", 0.1245, 0.3826, 0.0393], ["As", 0.3913, 0.1182, 0.0461], ["As", 0.1193, 0.892, 0.0409], ["As", 0.3724, 0.6005, 0.0397], ["As", 0.6155, 0.3807, 0.0407], ["As", 0.8888, 0.1369, 0.0392], ["As", 0.5964, 0.8637, 0.038], ["As", 0.8823, 0.6289, 0.0478], ["Ga", 0.9927, 0.2983, 0.9927], ["In", 0.2992, 0.9721, 0.9975], ["Ga", 0.0397, 0.718, 0.0148], ["In", 0.2655, 0.4661, 0.9821], ["Ga", 0.4983, 0.2482, 0.0017], ["In", 0.7227, 0.0209, 0.0073], ["Ga", 0.4491, 0.737, 0.9935], ["In", 0.7807, 0.481, 0.0039], ["N", 0.3663, 0.2154, 0.8245], ["N", 0.0249, 0.0866, 0.7611], ["B", 0.8838, 0.3183, 0.5546], ["N", 0.1418, 0.7931, 0.9071], ["Al", 0.4474, 0.7745, 0.4951], ["Al", 0.0244, 0.5373, 0.9469], ["N", 0.304, 0.6606, 0.8101], ["Al", 0.0634, 0.9184, 0.5434], ["N", 0.3312, 0.8775, 0.7457], ["B", 0.748, 0.5141, 0.6959], ["N", 0.0941, 0.0992, 0.6172], ["N", 0.4842, 0.9211, 0.4809], ["B", 0.2847, 0.4246, 0.5097], ["N", 0.2708, 0.0951, 0.4903], ["N", 0.636, 0.0268, 0.7532], ["N", 0.696, 0.0229, 0.6323], ["N", 0.8969, 0.9732, 0.6382], ["B", 0.1948, 0.3438, 0.8359], ["Al", 0.4049, 0.8682, 0.5948], ["B", 0.1061, 0.1376, 0.6569], ["N", 0.8366, 0.1905, 0.484], ["B", 0.6072, 0.9333, 0.4919], ["B", 0.2782, 0.6222, 0.4886], ["N", 0.3476, 0.562, 0.6354], ["Al", 0.3741, 0.2699, 0.8731], ["Al", 0.8806, 0.3396, 0.9242], ["Al", 0.7513, 0.3634, 0.7615], ["N", 0.0864, 0.1442, 0.4592], ["N", 0.3166, 0.7331, 0.4785], ["N", 0.166, 0.4357, 0.5238], ["B", 0.7416, 0.9274, 0.5495], ["Al", 0.4237, 0.6656, 0.9071], ["N", 0.8005, 0.6882, 0.6244], ["N", 0.2618, 0.2106, 0.9123], ["N", 0.6324, 0.3006, 0.484], ["Al", 0.6377, 0.285, 0.894], ["N", 0.7353, 0.7749, 0.9456], ["Al", 0.9413, 0.3408, 0.7339], ["B", 0.0135, 0.1849, 0.848], ["B", 0.3099, 0.0162, 0.7412], ["Al", 0.8253, 0.1054, 0.8419], ["Al", 0.9189, 0.108, 0.924], ["B", 0.8001, 0.8733, 0.8436], ["Al", 0.3578, 0.0582, 0.8293], ["B", 0.4471, 0.079, 0.5647], ["N", 0.5343, 0.0983, 0.5928], ["Al", 0.7193, 0.9213, 0.7226], ["N", 0.9111, 0.9534, 0.4551], ["Al", 0.6156, 0.9577, 0.7992], ["N", 0.0017, 0.4058, 0.777], ["Al", 0.1451, 0.0071, 0.7856], ["Al", 0.1308, 0.3757, 0.6806], ["B", 0.3284, 0.193, 0.5084], ["N", 0.9817, 0.567, 0.5197], ["Al", 0.4532, 0.915, 0.8773], ["N", 0.5032, 0.2006, 0.8966], ["Al", 0.5881, 0.5566, 0.8508], ["B", 0.0679, 0.0531, 0.7237], ["Al", 0.5863, 0.0869, 0.865], ["N", 0.5496, 0.7098, 0.6567], ["N", 0.529, 0.6856, 0.9468], ["Al", 0.4856, 0.3401, 0.7446], ["B", 0.3749, 0.6886, 0.8428], ["N", 0.4294, 0.1586, 0.5305], ["Al", 0.5079, 0.2924, 0.521], ["N", 0.8624, 0.4451, 0.4516], ["N", 0.3509, 0.531, 0.5039], ["N", 0.7981, 0.68, 0.5535], ["N", 0.1573, 0.7657, 0.729], ["B", 0.7915, 0.9534, 0.6196], ["B", 0.5479, 0.8344, 0.6601], ["B", 0.3318, 0.1933, 0.786], ["N", 0.1135, 0.6348, 0.9786], ["B", 0.816, 0.7932, 0.7773], ["Al", 0.117, 0.2836, 0.9094], ["N", 0.6393, 0.5581, 0.6926], ["B", 0.9934, 0.9093, 0.4828], ["N", 0.7755, 0.6954, 0.4756], ["N", 0.6177, 0.2855, 0.7665], ["N", 0.5677, 0.8835, 0.6987], ["N", 0.5553, 0.8174, 0.7821], ["Al", 0.6782, 0.6053, 0.6417], ["N", 0.287, 0.4067, 0.8597], ["B", 0.2557, 0.3591, 0.7576], ["N", 0.8102, 0.7683, 0.8168], ["B", 0.7082, 0.0768, 0.669], ["N", 0.9043, 0.3957, 0.8764], ["N", 0.1636, 0.4478, 0.6318], ["N", 0.6214, 0.4109, 0.8636], ["N", 0.1652, 0.6546, 0.6129], ["Al", 0.0467, 0.9482, 0.6288], ["Al", 0.2433, 0.4916, 0.9009], ["N", 0.5853, 0.5153, 0.6081], ["Al", 0.3829, 0.0061, 0.5099], ["N", 0.1392, 0.255, 0.5694], ["B", 0.2979, 0.0878, 0.9111], ["N", 0.7999, 0.0495, 0.6962], ["N", 0.1343, 0.4295, 0.9304], ["B", 0.101, 0.5398, 0.509], ["N", 0.6209, 0.1471, 0.6885], ["B", 0.9055, 0.0351, 0.6739], ["B", 0.3272, 0.2147, 0.9499], ["Al", 0.6752, 0.7149, 0.5197], ["Al", 0.4889, 0.3924, 0.6356], ["B", 0.9369, 0.1646, 0.7742], ["B", 0.5536, 0.6408, 0.6931], ["Al", 0.9296, 0.3592, 0.8225], ["Al", 0.9854, 0.1868, 0.5001], ["N", 0.9583, 0.1064, 0.8745], ["N", 0.3368, 0.2701, 0.7519], ["N", 0.3802, 0.0712, 0.7118], ["N", 0.3081, 0.0061, 0.8806], ["N", 0.5202, 0.9062, 0.627], ["N", 0.1765, 0.8849, 0.8168], ["N", 0.9867, 0.3262, 0.5268], ["Al", 0.6565, 0.3107, 0.8206], ["N", 0.7835, 0.0555, 0.9456], ["B", 0.8831, 0.1038, 0.5563], ["N", 0.6659, 0.9968, 0.4625], ["N", 0.812, 0.4238, 0.5506], ["B", 0.0814, 0.1483, 0.5793], ["N", 0.9125, 0.4348, 0.9675], ["B", 0.119, 0.7703, 0.6161], ["Al", 0.8232, 0.7159, 0.9028], ["N", 0.1744, 0.986, 0.7286], ["Al", 0.7125, 0.1542, 0.7368], ["Al", 0.2206, 0.7203, 0.9503], ["N", 0.4438, 0.5947, 0.8581], ["N", 0.7767, 0.8738, 0.586], ["Al", 0.3374, 0.5045, 0.8151], ["Al", 0.7787, 0.4654, 0.8591], ["N", 0.0257, 0.0767, 0.6845], ["N", 0.9768, 0.5644, 0.6114], ["N", 0.6138, 0.2741, 0.5612], ["Al", 0.7241, 0.9216, 0.9192], ["N", 0.4401, 0.4783, 0.771], ["N", 0.8216, 0.8601, 0.8833], ["N", 0.473, 0.3125, 0.6892], ["N", 0.3822, 0.9763, 0.5605], ["N", 0.7422, 0.2688, 0.9339], ["N", 0.2099, 0.398, 0.7965], ["B", 0.4726, 0.5536, 0.5139], ["B", 0.7939, 0.7526, 0.5888], ["N", 0.6074, 0.1433, 0.9751], ["Al", 0.2243, 0.8654, 0.8675], ["B", 0.291, 0.4597, 0.6272], ["N", 0.9369, 0.1968, 0.8146], ["B", 0.2196, 0.8737, 0.728], ["Al", 0.2357, 0.7767, 0.7838], ["Al", 0.7261, 0.2153, 0.5274], ["B", 0.1173, 0.7767, 0.6926], ["N", 0.5286, 0.6627, 0.516], ["Al", 0.4734, 0.6303, 0.6157], ["Al", 0.8963, 0.5562, 0.5669], ["N", 0.2915, 0.0759, 0.7808], ["Al", 0.8974, 0.7022, 0.5109], ["N", 0.7825, 0.4052, 0.8097], ["B", 0.5621, 0.2407, 0.6701], ["N", 0.5438, 0.453, 0.5212], ["N", 0.7522, 0.974, 0.8267], ["N", 0.4992, 0.9965, 0.8333], ["Al", 0.6466, 0.4303, 0.5661], ["N", 0.3278, 0.312, 0.4966], ["Al", 0.4724, 0.8118, 0.7368], ["B", 0.6335, 0.7285, 0.9467], ["N", 0.3512, 0.3615, 0.6139], ["B", 0.8858, 0.4314, 0.6833], ["N", 0.6483, 0.6267, 0.8063], ["N", 0.8335, 0.5244, 0.6634], ["Al", 0.5274, 0.0362, 0.713], ["N", 0.789, 0.0367, 0.5377], ["N", 0.6184, 0.5045, 0.4534], ["N", 0.9642, 0.6546, 0.9141], ["B", 0.6032, 0.4205, 0.4842], ["N", 0.5742, 0.9718, 0.9077], ["B", 0.5789, 0.0086, 0.6174], ["N", 0.1075, 0.2708, 0.8538], ["N", 0.5881, 0.2724, 0.6316], ["N", 0.9685, 0.8327, 0.5124], ["N", 0.1571, 0.6071, 0.481], ["N", 0.8492, 0.2251, 0.7512], ["B", 0.4542, 0.5693, 0.7491], ["B", 0.7431, 0.672, 0.8297], ["B", 0.8799, 0.5994, 0.6343], ["N", 0.3703, 0.7838, 0.8709], ["Al", 0.8018, 0.0406, 0.4827], ["N", 0.9812, 0.3646, 0.6843], ["N", 0.1151, 0.949, 0.4887], ["B", 0.5982, 0.7193, 0.7916], ["Al", 0.9046, 0.4399, 0.5027], ["B", 0.0466, 0.7311, 0.9077], ["N", 0.1012, 0.8585, 0.5887], ["N", 0.7413, 0.6202, 0.8681], ["N", 0.366, 0.7263, 0.5947], ["Al", 0.2156, 0.2916, 0.6147], ["N", 0.9991, 0.2283, 0.9427], ["N", 0.3547, 0.0862, 0.9501], ["N", 0.1799, 0.4112, 0.731], ["N", 0.8441, 0.2139, 0.5671], ["B", 0.1041, 0.34, 0.5416], ["N", 0.0075, 0.0819, 0.5493], ["Al", 0.51, 0.0899, 0.9365], ["B", 0.1586, 0.061, 0.4792], ["N", 0.3672, 0.3035, 0.9732], ["N", 0.8145, 0.8175, 0.7411], ["B", 0.1145, 0.4185, 0.768], ["B", 0.5853, 0.2135, 0.5961], ["Al", 0.7575, 0.5658, 0.4476], ["B", 0.7128, 0.164, 0.9513], ["N", 0.306, 0.5969, 0.9312], ["N", 0.1945, 0.2273, 0.6667], ["N", 0.4725, 0.6573, 0.7246], ["N", 0.3259, 0.8154, 0.9727], ["B", 0.0992, 0.5532, 0.6195], ["N", 0.8026, 0.4277, 0.718], ["N", 0.6956, 0.1906, 0.8526], ["N", 0.6584, 0.8733, 0.5241], ["Al", 0.3366, 0.2136, 0.6983], ["B", 0.2881, 0.6526, 0.6145], ["N", 0.0948, 0.8124, 0.6566]]}, "definitions": "The barrier for holes is the channel's valence edge less the insulator's, and that for electrons is the insulator's conduction edge less the channel's. By our own rule, the glass's valence edge passes over one filled level for every 20 anions, which in oxides usually puts it 0.2 to 0.7 eV under the highest, and with nitrogen can put it further. Its conduction edge passes over up to as many empty levels that are spread over fewer than ten atoms.", "notes_on_the_results": {"why_null": "Most of this design's stacks have no gap, so charge can cross their interfaces and pin the line-up. The mean barriers are left null, as are those of each stack with no gap."}, "run_times": ["r²SCAN and HSE06 on the channel's crystal in our DFT code (8 atoms): 279 s on 16 vCPUs (AMD EPYC).", "melt, quench and vibrations of the glass with PET-MAD, 6 runs (148 atoms): 2,502 to 3,909 s each on 4 vCPUs (AMD EPYC, Intel Xeon).", "r²SCAN relaxation of the glass in our DFT code, 6 runs (148 atoms): 142 to 265 s each on 16 vCPUs (AMD EPYC, Intel Xeon).", "levels of the glass in our DFT code, once with HSE06 and twice with dielectric-dependent PBE0, 6 runs (148 atoms): 156 to 377 s each on 16 vCPUs (AMD EPYC, Intel Xeon).", "melt and quench of the insulator on the channel with PET-MAD, 10 runs (308 atoms): 1,417 to 2,510 s each on 16 vCPUs (AMD EPYC).", "r²SCAN relaxation of the stack in our DFT code, 10 runs (308 atoms): 220 to 495 s each on 16 vCPUs (AMD EPYC, Intel Xeon)."]}